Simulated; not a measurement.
{"formula": "MgGa2Sn", "space_group": "P4/mmm", "property": "electric field gradients and quadrupole couplings", "method": {"name": "r²SCAN", "program": "dft", "known_error": "In our tests on 74 crystals, 83 quadrupole couplings of various elements lay typically 10% from the measured ones, and within 25% four times in five, though small ones can be far off."}, "notes": ["The gradients are for atoms at rest. Vzz is the tensor's principal value of largest size. A coupling is the size of eQVzz/h, for the isotope's tabulated quadrupole moment Q (Stone, IAEA, INDC(NDS)-0833, 2021).", "Spin–orbit coupling is left out, which can move the gradients at and beside Sn. In our tests it moved some heavy elements' by next to nothing, and Bi's in Bi₂Se₃ by over half.", "The remaining notes are on the crystal's structure and ground state.", "r²SCAN puts grey tin, the reference for Sn, about 0.1 eV per atom too far below white tin, the metal (against the real difference in Mehl et al., arXiv:2010.07168). So a metal's formation energy can be about 0.1 eV too high for each Sn atom, as our fit to measured intermetallics also finds, with a wide scatter. That changes its energy above the hull only where elemental Sn is a competing phase."], "caution": "Some of these results are doubtful; see the notes after them.", "structure": {"cell": {"a": 4.447, "c": 4.157}, "sites": [["Mg", "1a", 0, 0, 0], ["Ga", "2e", 0, 0.5, 0.5], ["Sn", "1c", 0.5, 0.5, 0]], "relaxed_in": "r²SCAN", "starting_structure": "a calculated one from the Alexandria database"}, "values": {"sites": {"Mg": {"Vzz_1e21_V_per_m2": -0.12, "asymmetry": 0.0, "isotope": "25Mg", "quadrupole_coupling_size_MHz": 0.562, "highest_NQR_line_MHz": 0.169}, "Ga": {"Vzz_1e21_V_per_m2": 2.43, "asymmetry": 0.47, "Vzz_axis": "at right angles to c", "isotope": "69Ga", "quadrupole_coupling_size_MHz": 10.0, "highest_NQR_line_MHz": 5.2}, "Sn": {"Vzz_1e21_V_per_m2": 4.29, "asymmetry": 0.0}}}, "ground_state": {"method": "r²SCAN", "program": "dft", "energy_above_hull_meV_per_atom": 146, "magnetic_order": "none"}, "notes_on_the_results": {"notes": ["By Löwdin's projections, Ga's p orbital along the axis of Vzz holds 0.60 electrons, and the two across it 0.78 each on average. These counts move charge from anions to cations, so they compare only between sites with like neighbours, and to about 0.03 electron. In our tests an imbalance of under 0.2 electron followed the gradient poorly.", "At Mg and Sn, a coarser mesh of k-points may change the gradient by up to a quarter, or by 0.04 × 10²¹ V/m² where it is small."]}, "run_times": {"this_property": ["r²SCAN single point with electric field gradients (4 atoms, 12,274 k-points): 15 s on 16 vCPUs (AMD EPYC).", "r²SCAN single point with electric field gradients (4 atoms, 4,536 k-points): 22 s on 4 vCPUs (AMD EPYC).", "r²SCAN single point (4 atoms, 2,592 k-points): 20 s on 4 vCPUs (AMD EPYC).", "Together these used 6.8 vCPU-minutes."]}}